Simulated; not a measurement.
{"formula": "Sr3Zn2Al7", "space_group": "R-3m", "property": "orbital make-up of the electronic states", "method": {"name": "r²SCAN, with Löwdin's projections of the states", "program": "our DFT code", "known_error": "In our tests on 61 crystals, our DFT code and VASP agreed within 0.05 eV on a centre and 1 point on a share nine times in ten, but another choice of orbitals often changes a share by 10 to 60% of itself, and typically moves a centre by 0.1 eV, or by 0.3 for an early metal's d and 0.7 for a metal's p."}, "notes": ["Our DFT code projects the states on free atoms' orbitals, made orthogonal by Löwdin's method, and our own script averages over energy, so counts and shares are approximate.", "A shell's centre is the mean energy of the middle 80% of its filled states, over all its element's atoms, and its marks are the means around their 10% and 90% points. Its count includes its share of the bonds, so a formally empty shell has one too.", "In our tests against measurement (in arXiv:1505.05245 and arXiv:2007.11150), r²SCAN put the d states of Zn and Cd 1.6 to 3.2 eV too high.", "Energies are from the Fermi level, and states are counted down to −17 eV. A shell may have gaps between its marks, so its centre is a mean and needn't be a level. Weight in a distant band can pull a mark far out, and the centre too.", "Densities of states are of both spins, and are converged to about 5%, except beside narrow peaks and in dips. Those at the Fermi level are averaged over about 0.1 eV, so beside a steep edge they take in its tail.", "The rest of the states lies in shells that aren't named, such as most elements' outer s, or in no orbital, as between the atoms. Most metals' empty p shells aren't projected on, so their neighbours' counts and shares take in part of that weight.", "The empty d shell of Sr is projected on for the shares, and not for the counts.", "The d shell of Sr is wide enough to take in part of the neighbours' states, so its weight at the Fermi level can be too high."], "structure": {"cell": {"a": 5.777, "c": 26.714}, "sites": [["Sr", "3a", 0, 0, 0], ["Sr", "6c", 0, 0, 0.142], ["Zn", "6c", 0, 0, 0.3353], ["Al", "3b", 0, 0, 0.5], ["Al", "18h", 0.1638, 0.8362, 0.2546]], "relaxed_in": "r²SCAN", "starting_structure": "a calculated one from the Alexandria database"}, "values": {"filled_shells": {"Zn 3d": {"electrons_per_atom": 9.9, "centre_eV": -7.86, "lower_mark_eV": -8.0, "upper_mark_eV": -7.5}, "Al 3p": {"electrons_per_atom": 2.6, "centre_eV": -2.85, "lower_mark_eV": -6.9, "upper_mark_eV": -0.6}}, "states_at_the_fermi_level_per_eV_per_atom": 0.36, "mean_states_per_eV_per_atom_in_ranges_from_the_fermi_level": {"−1.5 to 0 eV": 0.41, "−0.3 to 0 eV": 0.35, "0 to 0.3 eV": 0.34, "0 to 1.5 eV": 0.36}, "shares_at_the_fermi_level_percent": {"Al 3p": 51, "Sr 4d": 29, "the rest": 19}, "states_at_the_fermi_level_per_eV_per_atom_of_its_element": {"Sr 4d": 0.42, "Zn 3d": 0.011, "Al 3p": 0.31}}, "ground_state": {"method": "r²SCAN", "program": "our DFT code", "energy_above_hull_meV_per_atom": 35, "magnetic_order": "none"}, "notes_on_the_results": {"notes": ["Within 1.5 eV of the Fermi level the density of states, per eV and atom and averaged over about 0.1 eV, is highest (0.58) at the lower end of that range. Within 1.5 eV of the Fermi level it is lowest (0.30) at +1.00 eV."]}, "run_times": {"this_property": ["Our DFT code, r²SCAN single point with density of states, 2 runs (12 atoms, 7×7×7 k-mesh, 14×14×14 k-mesh for the density of states): 16 to 28 s each on 16 vCPUs (AMD EPYC).", "Of these, the runs added for the analysis of the shells (methods run: r²SCAN) used 4.3 vCPU-minutes.", "Of these, the runs added for the analysis of the Fermi level (methods run: r²SCAN) used 7.5 vCPU-minutes.", "A calculation may also rest on runs that weren't added for it."]}}